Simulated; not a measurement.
{"material": "Fddd TiGe₂(010) on Fm-3m ThGe(100)", "family": "joints between two conductors", "design": {"substrate": "ThGe", "film": "TiGe2", "fit": 1}, "method": "One abrupt interface between two stoichiometric slabs in vacuum, at 0 K, with the film strained to the substrate. Indices are on the axes of each space group's standard setting. Each crystal was relaxed beforehand in r²SCAN+rVV10 in VASP. The learned potential PET-MAD ranked its faces and endings, and with D3 chose the arrangement, and but for magnetic metals and some other magnets set the film's thinning and inner displacements and each slab's far face, which DFT holds as they are. r²SCAN+rVV10 in our DFT code (PAW, 480 eV, dipole correction) relaxed up to 6 Å on each side of the interface, and the same atoms of each slab alone, for up to three pairs of endings. The values are those of the pair with the highest work of separation less the cost of its two cuts, which is the potential's less what the bare slabs gain in DFT.", "check_against_measurements": {"summary": "The works were compared with published values for 30 pairs. The 6 pairs of solid elements, whose values rest on estimated surface energies, were 0.27 J/m² off (root mean square), but the 24 of a metal on a carbide, nitride or boride, mostly measured as liquid drops and then raised by 28% (the median by which the solid metals' calculated surface energies exceed their liquids' measured surface tensions), were 1.3 J/m² too high on average, and their differences hardly beat predicting none (1.15 against 1.26 J/m²). The work functions of 41 faces, nearly all of elements, were 0.31 eV off, and 0.11 eV too low on average. Works between other compounds, and the distance, are unchecked. About a fifth of the library was added after this comparison: most of its magnets, ordered alloys and semimetals, every crystal of over 24 atoms, and those with Pr, Nd or a noble gas.", "properties": {"work of separation": {"bar": "missed, with an error in a change of 1.18 J/m², against a bar of 0.45 and 1.44 for predicting no change", "least_change_taken_as_resolved": "1.45 J/m²"}, "contact potential": {"bar": "missed, with an error in a change of 0.41 eV, against a bar of 0.30 and 0.82 for predicting no change", "least_change_taken_as_resolved": "0.45 eV"}}}, "warnings": ["Nothing tests how far the two crystals would react in time, or whether this interface could be grown. Other faces, endings or oxygen contents can give very different values."], "substrate": {"formula": "ThGe", "space_group": "Fm-3m", "lattice_lengths_A": [6.074, 6.074, 6.074], "face": "(100)", "cells_in_the_ending": 1, "outer_planes_before_relaxing": "ThGe, ThGe at 3.0 Å", "on_the_relaxed_bare_face": "each element's outermost atom lies at a depth of 0.0 Å for Ge and 0.1 Å for Th", "bare_work_function_eV": 3.86}, "film": {"formula": "TiGe2", "space_group": "Fddd", "lattice_lengths_A": [5.016, 8.589, 8.74], "face": "(010)", "cells_in_the_ending": 1, "outer_planes_before_relaxing": "Ge, Ti at 0.7 Å, Ge at 1.4 Å, Ge at 2.1 Å", "on_the_relaxed_bare_face": "each element's outermost atom lies at a depth of 0.0 Å for Ge and 0.7 Å for Ti", "note": "The lattice lengths are the unstrained crystal's, and the bare levels the strained film's.", "bare_work_function_eV": 4.59}, "fit": "5 cells of TiGe₂(010) on 6 of ThGe(100), with [30-1] along [011], in 110.7 Å² and 138 atoms; the film is strained by +2.3% and −1.3% in the plane and −0.1% along its normal", "values": {"work_of_separation_J_per_m2": 2.02, "shortest_distance_across_A": 2.38, "contact_potential_eV": 0.73}, "standard_errors": {}, "definitions": {"work_of_separation_J_per_m2": "The energy to part the interface into two relaxed slabs, with the film still strained.", "shortest_distance_across_A": "The shortest distance between an atom of the substrate and one of the film.", "contact_potential_eV": "The film's work function less the substrate's, on the bare faces that join."}, "search": ["the learned potential PET-MAD, with D3's dispersion, relaxed 32 placings, and has a work of separation of 2.01 J/m² for this one", "ThGe ends, before relaxing and in one cell of its face, in ThGe, ThGe at 3.0 Å", "TiGe₂ ends, before relaxing and in one cell of its face, in Ge, Ti at 0.7 Å, Ge at 1.4 Å, Ge at 2.1 Å"], "other_endings": [], "bonding": "shortest distance across 2.38 Å (Ge–Ge, the film's atom first); contacts within 1.17 times their covalent radii and 0.7 Å of both atoms' shortest: Ge–Ge 3.6 per nm² at 2.38–2.51 Å, Ti–Ge 3.6 per nm² at 2.68–2.85 Å, Ge–Th 7.2 per nm² at 3.02–3.41 Å, Ti–Th 1.8 per nm² at 3.46 Å", "structure": {"cell_A": [[-8.59, 0.0, 0.0], [-4.295, -12.885, 0.0], [0.0, 0.0, 36.0]], "symbols": "Th Ge Th Ge Th Ge Th Ge Th Ge Th Ge Th Ge Th Ge Th Ge Th Ge Th Ge Th Ge Th Ge Th Ge Th Ge Th Ge Th Ge Th Ge Th Ge Th Ge Th Ge Th Ge Th Ge Th Ge Ge Ti Ge Ge Ti Ge Ge Ti Ge Ge Ti Ge Ge Ti Ge Ge Ti Ge Ge Ti Ge Ge Ti Ge Ge Ti Ge Ge Ti Ge Ge Ti Ge Ge Ti Ge Ge Ti Ge Ge Ti Ge Ge Ti Ge Ge Ti Ge Ge Ti Ge Ge Ti Ge Ge Ti Ge Ge Ti Ge Ge Ti Ge Ge Ti Ge Ge Ti Ge Ge Ti Ge Ge Ti Ge Ge Ti Ge Ge Ti Ge Ge Ti Ge Ge Ti Ge Ge Ti Ge", "substrate_atoms": 48, "positions_from_the_learned_potential_A": [[-6.44, -6.44, 6.71], [-8.58, -8.59, 6.54], [-8.59, -8.59, 9.66], [-6.44, -6.44, 9.64], [-6.45, -6.43, 12.6], [-8.59, -8.59, 12.71], [-8.77, -8.55, 15.69], [-6.38, -6.74, 15.6], [-6.44, -2.15, 6.71], [-8.58, -4.3, 6.54], [-8.59, -4.29, 9.66], [-6.44, -2.14, 9.64], [-6.45, -2.13, 12.67], [-8.58, -4.28, 12.68], [-8.54, -4.35, 15.62], [-6.4, -2.21, 15.83], [-10.73, -6.44, 6.71], [-4.29, -8.59, 6.54], [-4.29, -8.59, 9.66], [-2.15, -6.44, 9.64], [-2.15, -6.42, 12.66], [-4.3, -8.58, 12.7], [-4.14, -8.65, 15.7], [-2.16, -6.35, 15.67], [-2.14, -2.15, 6.71], [-4.29, -4.3, 6.54], [-4.29, -4.29, 9.66], [-2.15, -2.14, 9.64], [-2.14, -2.16, 12.67], [-4.31, -4.28, 12.67], [-4.33, -4.37, 15.62], [-2.21, -2.08, 15.82], [-6.44, -10.74, 6.71], [-4.29, -0.0, 6.54], [-8.59, -12.88, 9.66], [-6.44, -10.73, 9.64], [-6.44, -10.75, 12.59], [-4.28, -0.01, 12.67], [-8.58, -12.81, 15.62], [-6.52, -10.46, 15.57], [-10.73, -10.74, 6.71], [-8.58, -0.0, 6.54], [-12.88, -12.88, 9.66], [-10.74, -10.73, 9.64], [-10.74, -10.75, 12.65], [-0.01, -0.01, 12.68], [-4.36, -12.82, 15.62], [-10.74, -10.83, 15.66], [-2.1, -0.86, 29.46], [-6.44, -0.85, 28.8], [-4.28, -12.42, 28.22], [-8.6, -2.12, 27.71], [-2.16, -0.83, 26.69], [-6.44, -0.84, 26.06], [-4.3, -12.43, 25.4], [-8.6, -2.12, 24.73], [-2.15, -0.83, 23.94], [-6.44, -0.83, 23.25], [-4.3, -12.43, 22.49], [-8.59, -2.12, 21.84], [-2.15, -0.82, 21.13], [-6.44, -0.84, 20.47], [-4.3, -2.12, 19.65], [-8.59, -2.11, 19.04], [-2.16, -0.94, 18.38], [-6.63, -0.71, 17.81], [-6.4, -3.43, 29.46], [-2.15, -3.43, 28.8], [-4.28, -2.11, 28.22], [-4.3, -4.7, 27.71], [-6.45, -3.41, 26.69], [-2.14, -3.41, 26.06], [-4.3, -2.12, 25.4], [-4.3, -4.7, 24.73], [-6.44, -3.41, 23.94], [-2.15, -3.41, 23.25], [-4.3, -2.12, 22.49], [-4.3, -4.7, 21.82], [-6.44, -3.43, 21.13], [-2.16, -3.4, 20.47], [-8.6, -4.71, 19.57], [-4.28, -4.64, 18.8], [-6.44, -3.3, 18.39], [-1.96, -3.53, 17.81], [-6.4, -8.59, 29.46], [-10.74, -8.58, 28.8], [-4.28, -7.27, 28.22], [-4.3, -9.85, 27.71], [-6.45, -8.57, 26.69], [-10.74, -8.57, 26.06], [-4.3, -7.28, 25.4], [-4.3, -9.85, 24.73], [-6.44, -8.56, 23.94], [-10.74, -8.56, 23.25], [-4.3, -7.27, 22.45], [-4.31, -9.86, 21.81], [-6.44, -8.57, 21.07], [-10.75, -8.56, 20.56], [-8.6, -9.88, 19.47], [-4.3, -9.81, 18.94], [-6.44, -8.55, 18.23], [-10.73, -8.57, 18.01], [-2.1, -6.01, 29.46], [-6.44, -6.01, 28.8], [-8.58, -4.69, 28.22], [-8.6, -7.27, 27.71], [-2.16, -5.99, 26.69], [-6.44, -5.99, 26.06], [-8.59, -4.7, 25.4], [-8.6, -7.28, 24.73], [-2.15, -5.99, 23.94], [-6.44, -5.99, 23.25], [-8.59, -4.7, 22.49], [-8.58, -7.27, 21.81], [-2.16, -5.98, 21.09], [-6.45, -6.0, 20.43], [-4.3, -7.24, 19.5], [-8.58, -7.3, 18.95], [-2.15, -6.02, 18.28], [-6.62, -5.75, 17.77], [-10.69, -11.17, 29.46], [-6.44, -11.16, 28.8], [-8.58, -9.85, 28.22], [-8.6, -12.43, 27.71], [-10.75, -11.14, 26.69], [-6.44, -11.14, 26.06], [-8.59, -9.86, 25.4], [-8.6, -12.43, 24.73], [-10.74, -11.14, 23.94], [-6.44, -11.14, 23.25], [-8.59, -9.86, 22.44], [-8.59, -12.43, 21.82], [-10.73, -11.15, 21.09], [-6.45, -11.13, 20.42], [-4.29, -12.4, 19.59], [-8.61, -12.48, 18.8], [-10.75, -11.11, 18.27], [-6.24, -11.37, 17.76]], "relaxed_positions_A": [[-6.44, -6.44, 6.71], [-8.58, -8.59, 6.54], [-8.59, -8.59, 9.66], [-6.44, -6.44, 9.64], [-6.44, -6.43, 12.63], [-8.6, -8.58, 12.68], [-8.7, -8.56, 15.73], [-6.4, -6.66, 15.55], [-6.44, -2.15, 6.71], [-8.58, -4.3, 6.54], [-8.59, -4.29, 9.66], [-6.44, -2.14, 9.64], [-6.44, -2.14, 12.69], [-8.58, -4.28, 12.69], [-8.57, -4.34, 15.69], [-6.4, -2.23, 15.78], [-10.73, -6.44, 6.71], [-4.29, -8.59, 6.54], [-4.29, -8.59, 9.66], [-2.15, -6.44, 9.64], [-2.15, -6.43, 12.67], [-4.29, -8.59, 12.68], [-4.18, -8.61, 15.73], [-2.16, -6.36, 15.62], [-2.14, -2.15, 6.71], [-4.29, -4.3, 6.54], [-4.29, -4.29, 9.66], [-2.15, -2.14, 9.64], [-2.15, -2.15, 12.69], [-4.3, -4.28, 12.66], [-4.3, -4.35, 15.65], [-2.2, -2.05, 15.78], [-6.44, -10.74, 6.71], [-4.29, -0.0, 6.54], [-8.59, -12.88, 9.66], [-6.44, -10.73, 9.64], [-6.44, -10.74, 12.62], [-4.29, -0.0, 12.66], [-8.58, -12.82, 15.65], [-6.49, -10.52, 15.53], [-10.73, -10.74, 6.71], [-8.58, -0.0, 6.54], [-12.88, -12.88, 9.66], [-10.74, -10.73, 9.64], [-10.74, -10.74, 12.67], [-0.01, -0.0, 12.69], [-4.32, -12.84, 15.69], [-10.73, -10.81, 15.62], [-2.1, -0.86, 29.53], [-6.44, -0.85, 28.87], [-4.28, -12.42, 28.29], [-8.6, -2.12, 27.78], [-2.15, -0.84, 26.77], [-6.44, -0.84, 26.14], [-4.3, -12.44, 25.47], [-8.59, -2.12, 24.8], [-2.15, -0.83, 24.01], [-6.44, -0.83, 23.32], [-4.3, -12.43, 22.54], [-8.59, -2.12, 21.9], [-2.14, -0.81, 21.16], [-6.45, -0.87, 20.5], [-4.3, -2.12, 19.72], [-8.59, -2.12, 19.04], [-2.18, -0.95, 18.4], [-6.55, -0.74, 17.8], [-6.4, -3.44, 29.53], [-2.15, -3.43, 28.87], [-4.28, -2.12, 28.29], [-4.3, -4.7, 27.78], [-6.45, -3.41, 26.77], [-2.14, -3.41, 26.14], [-4.3, -2.13, 25.47], [-4.3, -4.7, 24.8], [-6.44, -3.41, 24.01], [-2.15, -3.41, 23.32], [-4.3, -2.12, 22.53], [-4.3, -4.7, 21.88], [-6.45, -3.44, 21.16], [-2.14, -3.38, 20.5], [-8.6, -4.72, 19.6], [-4.28, -4.68, 18.89], [-6.42, -3.31, 18.4], [-2.04, -3.52, 17.8], [-6.4, -8.59, 29.53], [-10.74, -8.59, 28.87], [-4.28, -7.27, 28.29], [-4.3, -9.85, 27.78], [-6.45, -8.57, 26.77], [-10.73, -8.57, 26.14], [-4.3, -7.28, 25.47], [-4.3, -9.85, 24.8], [-6.44, -8.56, 24.01], [-10.74, -8.57, 23.32], [-4.3, -7.28, 22.5], [-4.31, -9.86, 21.88], [-6.44, -8.57, 21.12], [-10.74, -8.56, 20.58], [-8.6, -9.87, 19.56], [-4.3, -9.84, 18.89], [-6.44, -8.56, 18.35], [-10.73, -8.57, 17.96], [-2.1, -6.01, 29.53], [-6.44, -6.01, 28.87], [-8.58, -4.69, 28.29], [-8.6, -7.27, 27.78], [-2.15, -5.99, 26.77], [-6.44, -5.99, 26.14], [-8.59, -4.7, 25.47], [-8.59, -7.28, 24.8], [-2.15, -5.99, 24.01], [-6.44, -5.99, 23.32], [-8.59, -4.7, 22.54], [-8.58, -7.27, 21.87], [-2.15, -5.98, 21.12], [-6.45, -6.01, 20.44], [-4.28, -7.26, 19.57], [-8.58, -7.29, 18.9], [-2.15, -6.01, 18.28], [-6.53, -5.77, 17.76], [-10.69, -11.17, 29.53], [-6.44, -11.16, 28.87], [-8.58, -9.85, 28.29], [-8.6, -12.43, 27.78], [-10.74, -11.14, 26.77], [-6.44, -11.15, 26.14], [-8.59, -9.86, 25.47], [-8.59, -12.43, 24.8], [-10.74, -11.14, 24.01], [-6.44, -11.14, 23.32], [-8.59, -9.85, 22.5], [-8.59, -12.43, 21.88], [-10.74, -11.15, 21.12], [-6.44, -11.13, 20.44], [-4.29, -12.41, 19.61], [-8.61, -12.46, 18.89], [-10.74, -11.13, 18.27], [-6.34, -11.36, 17.76]], "largest_force_eV_per_A": 0.055}, "run_times": ["structure search with the learned potential PET-MAD and D3 (138 atoms): 218 s on 16 vCPUs (AMD EPYC).", "r²SCAN+rVV10 relaxation of a slab in our DFT code, 3 runs (48 to 138 atoms): 83 to 654 s each on 16 vCPUs (AMD EPYC, Intel Xeon).", "r²SCAN+rVV10 single point of a slab in our DFT code (138 atoms): 264 s on 60 vCPUs (Intel Xeon).", "r²SCAN+rVV10 single point of a slab in our DFT code, 2 runs (48 to 90 atoms): 29 to 119 s each on 16 vCPUs (AMD EPYC)."]}